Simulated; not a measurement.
{"formula": "Ba3FeRu2O9", "space_group": "P6_3mc", "property": "Mössbauer parameters", "of": {"nucleus": "99Ru"}, "method": {"name": "r²SCAN", "program": "dft", "known_error": "In our tests its isomer shifts missed 11 measured ones by 0.06 mm/s on average, of a range of 1.9."}, "notes": ["The hyperfine field rests on the calculated magnetic order, leaves out its orbital and dipolar parts, which can be as large, and isn't given as a value. In our tests on two oxides, with parallel spins, it was 0.9 and 2.9 times the measured one.", "The isomer shift is against Ru metal, from the density at the nucleus by a straight line that is fitted to the measured shifts of 11 sites. Four of those are complex ions, which we calculated in salts of our own choice. We haven't compared this nucleus's calculated couplings with measured ones.", "The remaining notes are on the crystal's structure and ground state.", "r²SCAN+U can choose the wrong magnetic order, or give one to a crystal that really has none."], "caution": "Some of these results are doubtful; see the notes after them.", "values": {"sites": {"Ru1": {"isomer_shift_mm_per_s": -0.21, "quadrupole_coupling_mm_per_s": null, "contact_hyperfine_field_T": null}, "Ru2": {"isomer_shift_mm_per_s": -0.11, "quadrupole_coupling_mm_per_s": null, "contact_hyperfine_field_T": null}}, "mean_isomer_shift_mm_per_s": -0.16}, "structure": {"cell": {"a": 5.739, "c": 14.088}, "sites": [["Ba", "2a", 0, 0, 0], ["Ba", "2b", "1/3", "2/3", 0.1563], ["Ba", "2b", "1/3", "2/3", 0.8423], ["Fe", "2b", "1/3", "2/3", 0.5989], ["Ru", "2a", 0, 0, 0.2486], ["Ru", "2b", "1/3", "2/3", 0.4089], ["O", "6c", 0.163, 0.837, 0.6692], ["O", "6c", 0.1659, 0.8341, 0.329], ["O", "6c", 0.4849, 0.5151, 0.4957]], "relaxed_in": "r²SCAN+U (U = 2.5 eV on Fe)", "starting_structure": "a calculated one from the Alexandria database"}, "ground_state": {"method": "r²SCAN+U", "program": "dft", "energy_above_hull_meV_per_atom": 7, "magnetic_order": "antiferromagnetic"}, "notes_on_the_results": {"notes": ["The parameters are for atoms at rest. Velocities are for the γ ray of 89.4 keV. They are calculated without the U, on the structure and in the magnetic order that r²SCAN+U gave. A site's number counts its element's sites in the structure's order.", "At Ru1 the quadrupole coupling comes out as 0.01 mm/s in size. That isn't given as a value, since a coarser mesh of k-points changes it by 0.05 mm/s.", "At Ru1 the calculation gives a contact hyperfine field of size 36.0 T.", "At Ru2 the quadrupole coupling comes out as 0.16 mm/s in size. That isn't given as a value, since a coarser mesh of k-points changes it by 0.06 mm/s.", "At Ru2 the calculation gives a contact hyperfine field of size 40.0 T.", "The remaining notes are on the crystal's structure and ground state.", "The crystal lies 7 meV per atom above another structure of this formula, one from the Materials Project in space group P6_3/mmc.", "The Ru ions lie on a symmetry axis and, by a rough count from the net moment, may have their d level partly filled, and no run started from a Jahn–Teller distortion that alternates from ion to ion. So r²SCAN+U could have missed a gap that needs such a distortion, or an order of the orbitals or charges.", "The electrons with a U may settle in several states, and this is the lowest that a search found in this cell.", "The crystal comes out as a metal with its U, which suits insulators: a U favours moments, and an order of charges or orbitals that would open a gap can be missed.", "The ground state leaves out spin–orbit coupling, which is strong on Ru, and can change or remove the moments, and with them the order and any gap."]}, "run_times": {"this_property": ["r²SCAN single point (30 atoms, 32 k-points, spin-polarised): 92 s on 4 vCPUs (AMD EPYC).", "r²SCAN single point (30 atoms, 324 k-points, spin-polarised): 2.1 min on 16 vCPUs (AMD EPYC).", "r²SCAN single point with electric field gradients, 2 runs (30 atoms, spin-polarised): 60 s (147 k-points) and 89 s (324 k-points) on 16 vCPUs (AMD EPYC).", "Together these used 80 vCPU-minutes."]}}